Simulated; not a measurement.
{"formula": "Mn2Pt2O7", "space_group": "Fd-3m", "property": "electric field gradients and quadrupole couplings", "method": {"name": "r²SCAN+U (U = 1.7 eV on Mn)", "program": "dft", "known_error": "In our tests on 74 crystals, none a known magnet or with a U, 83 quadrupole couplings lay typically 10% from the measured ones, but small ones can be far off, and in four salts with nearly degenerate d orbitals Fe's Mössbauer splittings were mostly 1.6 to 3 times too large."}, "notes": ["The gradients are for atoms at rest. Vzz is the tensor's principal value of largest size. A coupling is the size of eQVzz/h, for the isotope's tabulated quadrupole moment Q (Stone, IAEA, INDC(NDS)-0833, 2021). A site's number counts its element's sites in the structure's order.", "Spin–orbit coupling is left out, which can move the gradients at and beside Pt. In our tests it moved some heavy elements' by next to nothing, and Bi's in Bi₂Se₃ by over half.", "The gradients are those of the magnetic state, whose order, uneven filling of the orbitals or slight distortion can give a site a gradient or an asymmetry that the structure's symmetry forbids. Where it makes a site's atoms differ, the largest is given. An NQR line leaves out the hyperfine field of that order, which would split it.", "The remaining notes are on the crystal's structure and ground state.", "r²SCAN+U can choose the wrong magnetic order, or give one to a crystal that really has none."], "caution": "Some of these results are doubtful; see the notes after them.", "values": {"sites": {"Mn": {"Vzz_1e21_V_per_m2": 1.75, "asymmetry": 0.0, "Vzz_axis": "along ⟨111⟩ (towards a neighbouring O)", "isotope": "55Mn", "quadrupole_coupling_size_MHz": 13.9, "highest_NQR_line_MHz": 4.18}, "Pt": {"Vzz_1e21_V_per_m2": null}, "O1": {"Vzz_1e21_V_per_m2": 0.0}, "O2": {"Vzz_1e21_V_per_m2": -8.93, "asymmetry": 0.92, "isotope": "17O", "quadrupole_coupling_size_MHz": 5.53, "highest_NQR_line_MHz": 1.48}}}, "structure": {"origin_choice": 2, "cell": {"a": 9.798}, "sites": [["Mn", "16c", 0, 0, 0], ["Pt", "16d", 0.5, 0.5, 0.5], ["O", "8a", 0.125, 0.125, 0.125], ["O", "48f", 0.4038, 0.125, 0.125]], "relaxed_in": "r²SCAN+U (U = 1.7 eV on Mn)", "starting_structure": "a calculated one from the Alexandria database"}, "ground_state": {"method": "r²SCAN+U", "program": "dft", "energy_above_hull_meV_per_atom": 58, "magnetic_order": "ferromagnetic"}, "notes_on_the_results": {"notes": ["In 10²¹ V/m², Vzz comes out as +3.94 (asymmetry 0.00) at Pt. That isn't given as a value, since it's what is left of large parts that cancel, on which our codes have disagreed.", "Among the atoms of Mn, Vzz lies along 4 different directions.", "By Löwdin's projections, Mn's d orbitals hold 5.04 electrons, and dxy + dx²−y² − (dxz + dyz)/2 − dz² is +0.17, with z along the axis of Vzz. These counts move charge from anions to cations, so they compare only between sites with like neighbours, and to about 0.03 electron. A positive imbalance makes Vzz more positive, but uneven p orbitals, which aren't counted, often outweigh it.", "At O2, a coarser mesh of k-points may change the gradient by up to a quarter, or by 0.04 × 10²¹ V/m² where it is small.", "Where the asymmetry is near 1, Vzz's sign and axis say little.", "The remaining notes are on the crystal's structure and ground state.", "The Mn ions lie on a symmetry axis and, by a rough count from the net moment, may have their d level partly filled, and no run started from a Jahn–Teller distortion that alternates from ion to ion. So r²SCAN+U could have missed a gap that needs such a distortion, or an order of the orbitals or charges.", "The electrons with a U may settle in several states, and this is the lowest that a search found in this cell.", "The crystal comes out as a metal with its U, which suits insulators: a U favours moments, and an order of charges or orbitals that would open a gap can be missed."]}, "run_times": {"this_property": ["r²SCAN+U single point with electric field gradients, 2 runs (22 atoms, spin-polarised): 21 s (7×7×7 k-mesh) and 31 s (9×9×9 k-mesh) on 16 vCPUs (AMD EPYC).", "r²SCAN+U single point (22 atoms, 8×8×8 k-mesh, spin-polarised): 34 s on 16 vCPUs (AMD EPYC).", "Together these used 23 vCPU-minutes."]}}